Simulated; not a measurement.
{"formula": "MgAgZn", "space_group": "P-6m2", "property": "orbital make-up of the electronic states", "method": {"name": "r²SCAN, with Löwdin's projections of the states", "program": "our DFT code", "known_error": "In our tests on 61 crystals, our DFT code and VASP agreed within 0.05 eV on a centre and 1 point on a share nine times in ten, but another choice of orbitals often changes a share by 10 to 60% of itself, and typically moves a centre by 0.1 eV, or by 0.3 for an early metal's d and 0.7 for a metal's p."}, "notes": ["Our DFT code projects the states on free atoms' orbitals, made orthogonal by Löwdin's method, and our own script averages over energy, so counts and shares are approximate.", "A shell's centre is the mean energy of the middle 80% of its filled states, over all its element's atoms, and its marks are the means around their 10% and 90% points. Its count includes its share of the bonds, so a formally empty shell has one too.", "In our tests against measurement (in arXiv:1505.05245 and arXiv:2007.11150), r²SCAN put the d states of Zn and Cd 1.6 to 3.2 eV too high.", "Energies are from the Fermi level, and states are counted down to −12 eV, or −17 for Zn 3d. A shell may have gaps between its marks, so its centre is a mean and needn't be a level. Weight in a distant band can pull a mark far out, and the centre too.", "Densities of states are of both spins, and are converged to about 5%, except beside narrow peaks and in dips. Those at the Fermi level are averaged over about 0.1 eV, so beside a steep edge they take in its tail."], "caution": "Some of these results are doubtful; see the notes after them.", "values": {"filled_shells": {"Ag 4d": {"electrons_per_atom": 9.9, "centre_eV": -5.39, "lower_mark_eV": -6.4, "upper_mark_eV": -4.5}, "Zn 3d": {"electrons_per_atom": 10.0, "centre_eV": -7.67, "lower_mark_eV": -7.9, "upper_mark_eV": -7.1}}, "states_at_the_fermi_level_per_eV_per_atom": 0.26, "mean_states_per_eV_per_atom_in_ranges_from_the_fermi_level": {"−1.5 to 0 eV": 0.3, "−0.3 to 0 eV": 0.27, "0 to 0.3 eV": 0.25, "0 to 1.5 eV": 0.24}, "shares_at_the_fermi_level_percent": {"Ag 4d": 4, "the rest": 95}, "states_at_the_fermi_level_per_eV_per_atom_of_its_element": {"Ag 4d": 0.035, "Zn 3d": 0.003}}, "structure": {"cell": {"a": 4.504, "c": 2.954}, "sites": [["Mg", "1a", 0, 0, 0], ["Ag", "1d", "1/3", "2/3", 0.5], ["Zn", "1f", "2/3", "1/3", 0.5]], "relaxed_in": "r²SCAN", "starting_structure": "a calculated one from the Alexandria database"}, "ground_state": {"method": "r²SCAN", "program": "our DFT code", "energy_above_hull_meV_per_atom": 49, "magnetic_order": "none"}, "notes_on_the_results": {"notes": ["Within 1.5 eV of the Fermi level the density of states, per eV and atom and averaged over about 0.1 eV, is highest (0.36) at −1.25 eV. Within 1.5 eV of the Fermi level it is lowest (0.22) at +1.35 eV.", "The rest of the states lies in shells that aren't named, such as most elements' outer s, or in no orbital, as between the atoms. At the Fermi level it is so large that the named shells are a poor description. Most metals' empty p shells aren't projected on, so their neighbours' counts and shares take in part of that weight.", "The remaining notes are on the crystal's structure and ground state.", "Another structure of this formula, one built by analogy with a form of MgCuZn, in space group Imma, lies 49 meV per atom below the crystal."]}, "run_times": {"this_property": ["Our DFT code, r²SCAN single point with density of states (3 atoms, 972 k-points, 6,358-point k-mesh for the density of states): 28 s on 4 vCPUs (Intel Xeon)."]}}